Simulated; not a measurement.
{"formula": "TaMnNi", "space_group": "Imma", "property": "magnetic moments under pressure", "method": {"name": "r²SCAN, from cells of slightly less and more volume with the shape and atoms relaxed, at 0 K", "program": "dft", "known_error": "In our tests of r²SCAN on three strongly magnetic metals, the net moment's fall with pressure was within 12% of the measured one in two of them, but three times too small in YFe₂, and in 29 crystals whose d ln m/d ln V was 1 or more, another meta-GGA found no magnetic order in half, and typically differed by a factor of two in the rest."}, "notes": ["r²SCAN can give V, Cr or Mn moments that are too large, or that the real metal lacks, and may then make it far too soft. In one test, on ten metals in which a third or more of the atoms were of those elements and had at least 1 μB, three bulk moduli were 24 to 43% below the measured ones, and the rest within 18%.", "The values leave out spin–orbit coupling.", "The remaining notes are on the crystal's structure and ground state.", "r²SCAN can give a metal moments that are too large, or that the real one lacks, and can choose the wrong order."], "caution": "The crystal's structure or ground state is in some doubt; see the notes after the results.", "values": {"log_moment_slope_with_log_volume": 1.68, "hydrostatic_bulk_modulus_GPa": 184}, "structure": {"cell": {"a": 4.804, "b": 4.872, "c": 6.887}, "sites": [["Ta", "4e", 0, 0.25, 0.6227], ["Mn", "4c", 0.25, 0.25, 0.25], ["Ni", "4a", 0, 0, 0]], "relaxed_in": "r²SCAN", "starting_structure": "a calculated one from the Alexandria database"}, "ground_state": {"method": "r²SCAN", "program": "dft", "energy_above_hull_meV_per_atom": 66, "magnetic_order": "antiferromagnetic"}, "notes_on_the_results": {"notes": ["With 2% less and more volume (steps of 0.02 in ln V), and the shape and atoms relaxed, in the same magnetic order, the pressure changes by +3.85 and −3.52 GPa, which is a bulk modulus of 184 GPa. Each 1% of volume changes a by 0.37%, b by 0.33% and c by 0.30%.", "The integral of the spin density's size, which is 1.12 μB per atom, changes by −3.44% when squeezed and by +3.26% when stretched, so d ln m/d ln V is 1.68.", "The remaining notes are on the crystal's structure and ground state.", "In its magnetic order, a distortion shifts atoms by up to 0.01 Å, which is averaged out in the structure that is given."]}, "run_times": {"this_property": ["r²SCAN relaxation in a fixed cell, 7 runs (12 atoms, 500 k-points, spin-polarised): from 68 s (3 steps) to 1.9 min (4 steps) on 16 vCPUs (Intel Xeon), summing to 10 min."]}}